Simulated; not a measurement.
{"series": "on hydroxylated α-Al₂O₃(0001), with 15.3 bridging OH per nm²: first SiH₂L₂ binds at O–H and loses L as HL; and in this step H₂O replaces the grafted group's L with OH, releasing HL", "what_changes": "the ligand L", "about": "These values are gathered from the members' own records, and the series may have further members that aren't given here. A pair of members is compared in the methods that have both. The methods disagree on it if two put it in opposite orders, each by more than any stated margin, and it's otherwise too close to tell if one is within that margin. Signs are counted likewise. A percentage is null where the mean size is within the margin. Agreement between methods doesn't show that they're right.", "quantities": [{"quantity": "the barrier from the lowest earlier minimum on the surface to the saddle, in eV", "methods_and_checks": ["Plane-wave PAW DFT on slabs in VASP 6.6.1, with no zero-point terms. A learned potential proposed the structures, r²SCAN+rVV10 converged them, and any other method is a single point on those. This sort of step missed our check against measurements. Against 4 measured apparent activation energies, of silanes with silica's OH and of water with Al–CH₃, with zero-point terms added, r²SCAN+rVV10 was off by 0.27 eV on average (31% of their mean size), and too low in 2. On the same structures the error was 0.26 eV (30%) in HSE06-D3(BJ), 0.28 eV (33%) in rev-vdW-DF2, 0.48 eV (56%) in RPBE. Of 5 differences over 0.3 eV between those cases, r²SCAN+rVV10 had the right sign in 3, and was off by 0.45 eV (55%) on average. One reference was measured in supercritical CO₂, and one is our slope through two measured rates. No barrier of a metal precursor, or on a nitride, was checked. As a rough test of energies, one molecule's ligand exchanges in r²SCAN+rVV10 released this share of a whole cycle's measured heat, which includes the film's condensation: 72% for Al₂O₃. These checks, and any counts of repeated searches, are from calculations in our DFT code, another code. On our DFT code's structures for 81 cases, VASP's barriers and energies differed from that code's by a mean 0.016 eV in r²SCAN+rVV10 (1.4% of their mean size), by 0.009 eV or less in HSE06-D3(BJ) and RPBE (under 1%), and by 0.031 eV in rev-vdW-DF2 (3%). In the 38 quickest of 64 cases that were repeated whole, r²SCAN+rVV10's values differed by a median 0.013 eV (1%). But three of those searches ended with another path or site, and had values up to fourfold, or 1.5 eV, apart. RPBE has no dispersion term, so can put a state that dispersion binds, as it does a large adsorbed molecule, far too high. The methods' agreement is therefore also counted without it."], "members": [{"member": "Cl", "r²SCAN+rVV10": 0.6, "HSE06-D3(BJ)": 0.55, "rev-vdW-DF2": 0.53, "RPBE": 0.51}, {"member": "I", "note": "Only a part of the step has a saddle."}, {"member": "NEt₂", "note": "Its own record lists a doubt.", "r²SCAN+rVV10": 1.82, "HSE06-D3(BJ)": 1.86, "rev-vdW-DF2": 1.75, "RPBE": 1.73}, {"member": "NHtBu", "r²SCAN+rVV10": 1.01, "HSE06-D3(BJ)": 1.06, "rev-vdW-DF2": 0.96, "RPBE": 1.18}], "agreement": {"margin": 0.03, "all methods but RPBE": {"on_each_member's_sign": {"agree": 3, "disagree": 0}, "on_each_pair's_order": {"agree": 3, "disagree": 0}}, "all methods": {"on_each_member's_sign": {"agree": 3, "disagree": 0}, "on_each_pair's_order": {"agree": 3, "disagree": 0}}, "HSE06-D3(BJ) against r²SCAN+rVV10": {"on_each_member's_sign": {"agree": 3, "disagree": 0}, "on_each_pair's_order": {"agree": 3, "disagree": 0}, "mean_difference": 0.0133, "mean_absolute_difference_as_percent_of_the_mean_size": 4.1, "mean_absolute_difference_in_changes_between_members_as_percent_of_their_mean_size": 8.2}, "rev-vdW-DF2 against r²SCAN+rVV10": {"on_each_member's_sign": {"agree": 3, "disagree": 0}, "on_each_pair's_order": {"agree": 3, "disagree": 0}, "mean_difference": -0.0633, "mean_absolute_difference_as_percent_of_the_mean_size": 5.5, "mean_absolute_difference_in_changes_between_members_as_percent_of_their_mean_size": 1.6}, "RPBE against r²SCAN+rVV10": {"on_each_member's_sign": {"agree": 3, "disagree": 0}, "on_each_pair's_order": {"agree": 3, "disagree": 0}, "mean_difference": -0.00333, "mean_absolute_difference_as_percent_of_the_mean_size": 10.2, "mean_absolute_difference_in_changes_between_members_as_percent_of_their_mean_size": 21.3}}}, {"quantity": "the largest rise on the whole way from the reactants to the products, any desorption included, in eV", "methods_and_checks": ["Plane-wave PAW DFT on slabs in VASP 6.6.1, with no zero-point terms. A learned potential proposed the structures, r²SCAN+rVV10 converged them, and any other method is a single point on those. This sort of step missed our check against measurements. Against 4 measured apparent activation energies, of silanes with silica's OH and of water with Al–CH₃, with zero-point terms added, r²SCAN+rVV10 was off by 0.27 eV on average (31% of their mean size), and too low in 2. On the same structures the error was 0.26 eV (30%) in HSE06-D3(BJ), 0.28 eV (33%) in rev-vdW-DF2, 0.48 eV (56%) in RPBE. Of 5 differences over 0.3 eV between those cases, r²SCAN+rVV10 had the right sign in 3, and was off by 0.45 eV (55%) on average. One reference was measured in supercritical CO₂, and one is our slope through two measured rates. No barrier of a metal precursor, or on a nitride, was checked. As a rough test of energies, one molecule's ligand exchanges in r²SCAN+rVV10 released this share of a whole cycle's measured heat, which includes the film's condensation: 72% for Al₂O₃. These checks, and any counts of repeated searches, are from calculations in our DFT code, another code. On our DFT code's structures for 81 cases, VASP's barriers and energies differed from that code's by a mean 0.016 eV in r²SCAN+rVV10 (1.4% of their mean size), by 0.009 eV or less in HSE06-D3(BJ) and RPBE (under 1%), and by 0.031 eV in rev-vdW-DF2 (3%). In the 38 quickest of 64 cases that were repeated whole, r²SCAN+rVV10's values differed by a median 0.013 eV (1%). But three of those searches ended with another path or site, and had values up to fourfold, or 1.5 eV, apart. RPBE has no dispersion term, so can put a state that dispersion binds, as it does a large adsorbed molecule, far too high. The methods' agreement is therefore also counted without it."], "members": [{"member": "Cl", "r²SCAN+rVV10": 0.69, "HSE06-D3(BJ)": 0.72, "rev-vdW-DF2": 0.67, "RPBE": 0.51}, {"member": "I", "note": "Its own record lists a doubt.", "r²SCAN+rVV10": 0.65, "HSE06-D3(BJ)": 0.89, "rev-vdW-DF2": 0.67, "RPBE": 0.23}, {"member": "NEt₂", "note": "Its own record lists a doubt.", "r²SCAN+rVV10": 1.82, "HSE06-D3(BJ)": 1.86, "rev-vdW-DF2": 1.75, "RPBE": 1.73}, {"member": "NHtBu", "r²SCAN+rVV10": 1.01, "HSE06-D3(BJ)": 1.06, "rev-vdW-DF2": 0.96, "RPBE": 1.18}], "agreement": {"margin": 0.03, "all methods but RPBE": {"on_each_member's_sign": {"agree": 4, "disagree": 0}, "on_each_pair's_order": {"agree": 5, "disagree": 1}}, "all methods": {"on_each_member's_sign": {"agree": 4, "disagree": 0}, "on_each_pair's_order": {"agree": 5, "disagree": 1}}, "HSE06-D3(BJ) against r²SCAN+rVV10": {"on_each_member's_sign": {"agree": 4, "disagree": 0}, "on_each_pair's_order": {"agree": 5, "disagree": 1}, "mean_difference": 0.09, "mean_absolute_difference_as_percent_of_the_mean_size": 8.6, "mean_absolute_difference_in_changes_between_members_as_percent_of_their_mean_size": 16.7}, "rev-vdW-DF2 against r²SCAN+rVV10": {"on_each_member's_sign": {"agree": 4, "disagree": 0}, "on_each_pair's_order": {"agree": 5, "disagree": 0, "too_close_to_tell": 1}, "mean_difference": -0.03, "mean_absolute_difference_as_percent_of_the_mean_size": 3.8, "mean_absolute_difference_in_changes_between_members_as_percent_of_their_mean_size": 7.8}, "RPBE against r²SCAN+rVV10": {"on_each_member's_sign": {"agree": 4, "disagree": 0}, "on_each_pair's_order": {"agree": 6, "disagree": 0}, "mean_difference": -0.13, "mean_absolute_difference_as_percent_of_the_mean_size": 20.6, "mean_absolute_difference_in_changes_between_members_as_percent_of_their_mean_size": 48.6}}}, {"quantity": "the saddle's energy from the gas, in eV", "methods_and_checks": ["Plane-wave PAW DFT on slabs in VASP 6.6.1, with no zero-point terms. A learned potential proposed the structures, r²SCAN+rVV10 converged them, and any other method is a single point on those. This sort of step missed our check against measurements. Against 4 measured apparent activation energies, of silanes with silica's OH and of water with Al–CH₃, with zero-point terms added, r²SCAN+rVV10 was off by 0.27 eV on average (31% of their mean size), and too low in 2. On the same structures the error was 0.26 eV (30%) in HSE06-D3(BJ), 0.28 eV (33%) in rev-vdW-DF2, 0.48 eV (56%) in RPBE. Of 5 differences over 0.3 eV between those cases, r²SCAN+rVV10 had the right sign in 3, and was off by 0.45 eV (55%) on average. One reference was measured in supercritical CO₂, and one is our slope through two measured rates. No barrier of a metal precursor, or on a nitride, was checked. As a rough test of energies, one molecule's ligand exchanges in r²SCAN+rVV10 released this share of a whole cycle's measured heat, which includes the film's condensation: 72% for Al₂O₃. These checks, and any counts of repeated searches, are from calculations in our DFT code, another code. On our DFT code's structures for 81 cases, VASP's barriers and energies differed from that code's by a mean 0.016 eV in r²SCAN+rVV10 (1.4% of their mean size), by 0.009 eV or less in HSE06-D3(BJ) and RPBE (under 1%), and by 0.031 eV in rev-vdW-DF2 (3%). In the 38 quickest of 64 cases that were repeated whole, r²SCAN+rVV10's values differed by a median 0.013 eV (1%). But three of those searches ended with another path or site, and had values up to fourfold, or 1.5 eV, apart. RPBE has no dispersion term, so can put a state that dispersion binds, as it does a large adsorbed molecule, far too high. The methods' agreement is therefore also counted without it."], "members": [{"member": "Cl", "r²SCAN+rVV10": -0.08, "HSE06-D3(BJ)": -0.09, "rev-vdW-DF2": -0.1, "RPBE": 0.38}, {"member": "I", "note": "Only a part of the step has a saddle."}, {"member": "NEt₂", "note": "Its own record lists a doubt.", "r²SCAN+rVV10": 1.13, "HSE06-D3(BJ)": 1.22, "rev-vdW-DF2": 1.11, "RPBE": 1.52}, {"member": "NHtBu", "r²SCAN+rVV10": 0.35, "HSE06-D3(BJ)": 0.45, "rev-vdW-DF2": 0.34, "RPBE": 0.92}], "agreement": {"margin": 0.03, "all methods but RPBE": {"on_each_member's_sign": {"agree": 3, "disagree": 0}, "on_each_pair's_order": {"agree": 3, "disagree": 0}}, "all methods": {"on_each_member's_sign": {"agree": 2, "disagree": 1}, "on_each_pair's_order": {"agree": 3, "disagree": 0}}, "HSE06-D3(BJ) against r²SCAN+rVV10": {"on_each_member's_sign": {"agree": 3, "disagree": 0}, "on_each_pair's_order": {"agree": 3, "disagree": 0}, "mean_difference": 0.06, "mean_absolute_difference_as_percent_of_the_mean_size": 12.8, "mean_absolute_difference_in_changes_between_members_as_percent_of_their_mean_size": 9.1}, "rev-vdW-DF2 against r²SCAN+rVV10": {"on_each_member's_sign": {"agree": 3, "disagree": 0}, "on_each_pair's_order": {"agree": 3, "disagree": 0}, "mean_difference": -0.0167, "mean_absolute_difference_as_percent_of_the_mean_size": 3.2, "mean_absolute_difference_in_changes_between_members_as_percent_of_their_mean_size": 0.8}, "RPBE against r²SCAN+rVV10": {"on_each_member's_sign": {"agree": 2, "disagree": 1}, "on_each_pair's_order": {"agree": 3, "disagree": 0}, "mean_difference": 0.473, "mean_absolute_difference_as_percent_of_the_mean_size": 91.0, "mean_absolute_difference_in_changes_between_members_as_percent_of_their_mean_size": 14.9}}}, {"quantity": "the adsorption energy, in eV", "methods_and_checks": ["Plane-wave PAW DFT on slabs in VASP 6.6.1, with no zero-point terms. A learned potential proposed the structures, r²SCAN+rVV10 converged them, and any other method is a single point on those. This sort of step missed our check against measurements. Against 4 measured apparent activation energies, of silanes with silica's OH and of water with Al–CH₃, with zero-point terms added, r²SCAN+rVV10 was off by 0.27 eV on average (31% of their mean size), and too low in 2. On the same structures the error was 0.26 eV (30%) in HSE06-D3(BJ), 0.28 eV (33%) in rev-vdW-DF2, 0.48 eV (56%) in RPBE. Of 5 differences over 0.3 eV between those cases, r²SCAN+rVV10 had the right sign in 3, and was off by 0.45 eV (55%) on average. One reference was measured in supercritical CO₂, and one is our slope through two measured rates. No barrier of a metal precursor, or on a nitride, was checked. As a rough test of energies, one molecule's ligand exchanges in r²SCAN+rVV10 released this share of a whole cycle's measured heat, which includes the film's condensation: 72% for Al₂O₃. These checks, and any counts of repeated searches, are from calculations in our DFT code, another code. On our DFT code's structures for 81 cases, VASP's barriers and energies differed from that code's by a mean 0.016 eV in r²SCAN+rVV10 (1.4% of their mean size), by 0.009 eV or less in HSE06-D3(BJ) and RPBE (under 1%), and by 0.031 eV in rev-vdW-DF2 (3%). In the 38 quickest of 64 cases that were repeated whole, r²SCAN+rVV10's values differed by a median 0.013 eV (1%). But three of those searches ended with another path or site, and had values up to fourfold, or 1.5 eV, apart. RPBE has no dispersion term, so can put a state that dispersion binds, as it does a large adsorbed molecule, far too high. The methods' agreement is therefore also counted without it."], "members": [{"member": "Cl", "r²SCAN+rVV10": -0.69, "HSE06-D3(BJ)": -0.63, "rev-vdW-DF2": -0.63, "RPBE": -0.13}, {"member": "I", "note": "Its own record lists a doubt.", "r²SCAN+rVV10": -0.71, "HSE06-D3(BJ)": -0.71, "rev-vdW-DF2": -0.66, "RPBE": -0.2}, {"member": "NEt₂", "note": "Its own record lists a doubt.", "r²SCAN+rVV10": -0.7, "HSE06-D3(BJ)": -0.64, "rev-vdW-DF2": -0.64, "RPBE": -0.21}, {"member": "NHtBu", "r²SCAN+rVV10": -0.66, "HSE06-D3(BJ)": -0.61, "rev-vdW-DF2": -0.61, "RPBE": -0.26}], "agreement": {"margin": 0.03, "all methods but RPBE": {"on_each_member's_sign": {"agree": 4, "disagree": 0}, "on_each_pair's_order": {"agree": 1, "disagree": 0, "too_close_to_tell": 5}}, "all methods": {"on_each_member's_sign": {"agree": 4, "disagree": 0}, "on_each_pair's_order": {"agree": 0, "disagree": 2, "too_close_to_tell": 4}}, "HSE06-D3(BJ) against r²SCAN+rVV10": {"on_each_member's_sign": {"agree": 4, "disagree": 0}, "on_each_pair's_order": {"agree": 1, "disagree": 0, "too_close_to_tell": 5}, "mean_difference": 0.0425, "mean_absolute_difference_as_percent_of_the_mean_size": 6.2, "mean_absolute_difference_in_changes_between_members_as_percent_of_their_mean_size": null}, "rev-vdW-DF2 against r²SCAN+rVV10": {"on_each_member's_sign": {"agree": 4, "disagree": 0}, "on_each_pair's_order": {"agree": 1, "disagree": 0, "too_close_to_tell": 5}, "mean_difference": 0.055, "mean_absolute_difference_as_percent_of_the_mean_size": 8.0, "mean_absolute_difference_in_changes_between_members_as_percent_of_their_mean_size": null}, "RPBE against r²SCAN+rVV10": {"on_each_member's_sign": {"agree": 4, "disagree": 0}, "on_each_pair's_order": {"agree": 0, "disagree": 2, "too_close_to_tell": 4}, "mean_difference": 0.49, "mean_absolute_difference_as_percent_of_the_mean_size": 71.0, "mean_absolute_difference_in_changes_between_members_as_percent_of_their_mean_size": null}}}, {"quantity": "the reaction energy, in eV", "methods_and_checks": ["Plane-wave PAW DFT on slabs in VASP 6.6.1, with no zero-point terms. A learned potential proposed the structures, r²SCAN+rVV10 converged them, and any other method is a single point on those. This sort of step missed our check against measurements. Against 4 measured apparent activation energies, of silanes with silica's OH and of water with Al–CH₃, with zero-point terms added, r²SCAN+rVV10 was off by 0.27 eV on average (31% of their mean size), and too low in 2. On the same structures the error was 0.26 eV (30%) in HSE06-D3(BJ), 0.28 eV (33%) in rev-vdW-DF2, 0.48 eV (56%) in RPBE. Of 5 differences over 0.3 eV between those cases, r²SCAN+rVV10 had the right sign in 3, and was off by 0.45 eV (55%) on average. One reference was measured in supercritical CO₂, and one is our slope through two measured rates. No barrier of a metal precursor, or on a nitride, was checked. As a rough test of energies, one molecule's ligand exchanges in r²SCAN+rVV10 released this share of a whole cycle's measured heat, which includes the film's condensation: 72% for Al₂O₃. These checks, and any counts of repeated searches, are from calculations in our DFT code, another code. On our DFT code's structures for 81 cases, VASP's barriers and energies differed from that code's by a mean 0.016 eV in r²SCAN+rVV10 (1.4% of their mean size), by 0.009 eV or less in HSE06-D3(BJ) and RPBE (under 1%), and by 0.031 eV in rev-vdW-DF2 (3%). In the 38 quickest of 64 cases that were repeated whole, r²SCAN+rVV10's values differed by a median 0.013 eV (1%). But three of those searches ended with another path or site, and had values up to fourfold, or 1.5 eV, apart. RPBE has no dispersion term, so can put a state that dispersion binds, as it does a large adsorbed molecule, far too high. The methods' agreement is therefore also counted without it."], "members": [{"member": "Cl", "r²SCAN+rVV10": -0.16, "HSE06-D3(BJ)": -0.06, "rev-vdW-DF2": -0.12, "RPBE": -0.06}, {"member": "I", "note": "Its own record lists a doubt.", "r²SCAN+rVV10": -0.29, "HSE06-D3(BJ)": -0.04, "rev-vdW-DF2": -0.23, "RPBE": -0.27}, {"member": "NEt₂", "note": "Its own record lists a doubt.", "r²SCAN+rVV10": -0.42, "HSE06-D3(BJ)": -0.33, "rev-vdW-DF2": -0.35, "RPBE": -0.93}, {"member": "NHtBu", "r²SCAN+rVV10": -0.43, "HSE06-D3(BJ)": -0.32, "rev-vdW-DF2": -0.38, "RPBE": -0.79}], "agreement": {"margin": 0.03, "all methods but RPBE": {"on_each_member's_sign": {"agree": 4, "disagree": 0}, "on_each_pair's_order": {"agree": 4, "disagree": 0, "too_close_to_tell": 2}}, "all methods": {"on_each_member's_sign": {"agree": 4, "disagree": 0}, "on_each_pair's_order": {"agree": 4, "disagree": 0, "too_close_to_tell": 2}}, "HSE06-D3(BJ) against r²SCAN+rVV10": {"on_each_member's_sign": {"agree": 4, "disagree": 0}, "on_each_pair's_order": {"agree": 4, "disagree": 0, "too_close_to_tell": 2}, "mean_difference": 0.137, "mean_absolute_difference_as_percent_of_the_mean_size": 42.3, "mean_absolute_difference_in_changes_between_members_as_percent_of_their_mean_size": 52.1}, "rev-vdW-DF2 against r²SCAN+rVV10": {"on_each_member's_sign": {"agree": 4, "disagree": 0}, "on_each_pair's_order": {"agree": 5, "disagree": 0, "too_close_to_tell": 1}, "mean_difference": 0.055, "mean_absolute_difference_as_percent_of_the_mean_size": 16.9, "mean_absolute_difference_in_changes_between_members_as_percent_of_their_mean_size": 10.6}, "RPBE against r²SCAN+rVV10": {"on_each_member's_sign": {"agree": 4, "disagree": 0}, "on_each_pair's_order": {"agree": 5, "disagree": 0, "too_close_to_tell": 1}, "mean_difference": -0.188, "mean_absolute_difference_as_percent_of_the_mean_size": 76.2, "mean_absolute_difference_in_changes_between_members_as_percent_of_their_mean_size": 235.1}}}]}